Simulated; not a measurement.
{"material": "amorphous Ga₀.₉Si₀.₁O₁.₅₅ on GaN", "family": "amorphous insulators on GaN and silicon carbide", "design": {"channel": "GaN", "host": "Ga", "guest": "Si", "share": 0.1, "nitrogen": 0}, "what": "one cell of amorphous Ga₀.₉Si₀.₁O₁.₅₅", "formula": "Ga44O76Si5", "method": "Quenched from the melt with the learned potential PET-MAD, which also gave the vibrations, and relaxed with its cell in r²SCAN (our DFT code). The gap with vibrations is from one snapshot, so its difference from the gap at rest is noisy. A gap is at Γ. It passes over one filled level for every 20 anions, and up to as many empty ones that are spread over fewer than ten atoms. The optical permittivity is from r²SCAN in VASP.", "check_against_measurements": {"summary": "Barriers for holes were compared with 18 photoemission values from three groups, mostly of simple oxides on GaN. A change of insulator within one group's values was 0.63 eV off, against 1.03 eV for predicting no change, but among the metal oxides alone it was hardly better than predicting no change. Barriers for electrons failed the same check (1.6 eV off, no better than no change), and oxynitrides, the interface's own dipole and the other properties are unchecked.", "properties": {"barrier for holes": {"bar": "missed, with an error in a change of 0.63 eV, where 0.5 was allowed and predicting no change gives 1.03", "least_change_taken_as_resolved": "0.65 eV"}}, "failed": {"barrier for electrons": "an error in a change of 1.63 eV, against a bar of 0.50 and 1.60 for predicting no change"}}, "known_limit": "Against 12 measured cases on GaN and SiC, ten of this method's conduction edges were within about 0.8 eV, as often high as low. MgO's was about 3 eV too low, and that of an oxide of Al and Ti 1.5 eV too high. So a change in the barrier for electrons between insulators was no better than predicting none.", "caveats": ["By our own rule, a cell is partly crystallised if its cations' strongest Bragg peak is over half a perfect crystal's. Glassy ones have 0.15 to 0.4 of it, and some lie between.", "The hybrid's gaps of these glasses can miss those of real films by about 2 eV either way. Silica's is 9.9 eV against a measured 8.9 (Afanas'ev and Stesmans, 2000), and MgO's barriers on GaN are 2.3 eV for holes and 0.1 for electrons, against a measured 1.2 and 2.8 (Supardan and colleagues, 2019)."], "quench_ps": 15.0, "partly_crystallised": false, "density_g_cm3": 4.523, "optical_permittivity_zz": 3.156, "gap_ev": {"r2scan": 2.834, "hse06": 4.01, "dielectric_dependent_pbe0": 5.437, "dielectric_dependent_pbe0_with_vibrations": 4.945}, "cations": {"Ga": {"anions_around": 4.341, "median_bond_angstrom": 1.865}, "Si": {"anions_around": 4.0, "median_bond_angstrom": 1.621}}, "largest_force_left_ev_angstrom": 0.033, "structure_from_learned_potential": {"lattice_angstrom": [[11.789, 0.0, 0.0], [0.0, 11.789, 0.0], [0.0, 0.0, 11.789]], "sites_fractional": [["O", 0.3285, 0.5472, 0.2371], ["O", 0.8893, 0.7025, 0.5417], ["O", 0.3634, 0.6528, 0.9961], ["O", 0.5833, 0.8159, 0.0364], ["Ga", 0.437, 0.2762, 0.5417], ["O", 0.0189, 0.7821, 0.7481], ["Ga", 0.0739, 0.1406, 0.8028], ["O", 0.6252, 0.7458, 0.784], ["Ga", 0.0754, 0.7445, 0.8898], ["O", 0.4417, 0.7506, 0.2339], ["O", 0.5312, 0.1766, 0.6746], ["O", 0.2642, 0.0874, 0.9888], ["Ga", 0.6694, 0.4035, 0.623], ["O", 0.3312, 0.1221, 0.2608], ["Ga", 0.8255, 0.195, 0.768], ["O", 0.3799, 0.3567, 0.6588], ["Ga", 0.7693, 0.3098, 0.9836], ["Ga", 0.5777, 0.1571, 0.2161], ["Ga", 0.9455, 0.8289, 0.464], ["Ga", 0.3756, 0.5105, 0.3897], ["Ga", 0.502, 0.9208, 0.9484], ["Si", 0.0172, 0.4317, 0.3767], ["Ga", 0.8301, 0.586, 0.4564], ["Ga", 0.6033, 0.0575, 0.6086], ["O", 0.1329, 0.2039, 0.4103], ["Ga", 0.321, 0.3, 0.7932], ["Ga", 0.9001, 0.9574, 0.9612], ["O", 0.9747, 0.6255, 0.9418], ["Ga", 0.5163, 0.7721, 0.6633], ["O", 0.7859, 0.8591, 0.9023], ["O", 0.7118, 0.5279, 0.539], ["Ga", 0.3915, 0.5229, 0.669], ["O", 0.6329, 0.3886, 0.0201], ["O", 0.9394, 0.0837, 0.8746], ["O", 0.6761, 0.8656, 0.2577], ["O", 0.9019, 0.1617, 0.4841], ["Ga", 0.3239, 0.7354, 0.8606], ["Ga", 0.2192, 0.7018, 0.5368], ["O", 0.5293, 0.0157, 0.2616], ["O", 0.1842, 0.2433, 0.8099], ["O", 0.2355, 0.8164, 0.6365], ["O", 0.0913, 0.7423, 0.4502], ["Ga", 0.7849, 0.7564, 0.2679], ["Ga", 0.109, 0.8926, 0.6718], ["O", 0.8109, 0.7199, 0.1178], ["O", 0.0023, 0.4014, 0.5085], ["O", 0.7242, 0.6541, 0.3629], ["O", 0.5421, 0.4973, 0.3494], ["O", 0.5371, 0.2822, 0.2904], ["O", 0.9943, 0.8374, 0.0059], ["O", 0.4122, 0.6722, 0.7372], ["Ga", 0.2758, 0.2236, 0.3704], ["Ga", 0.5327, 0.8707, 0.1818], ["O", 0.7534, 0.085, 0.6678], ["O", 0.3728, 0.1466, 0.4802], ["O", 0.9341, 0.8018, 0.3067], ["O", 0.7348, 0.3723, 0.3485], ["O", 0.1906, 0.6348, 0.8498], ["O", 0.4964, 0.1817, 0.0845], ["Si", 0.8343, 0.1153, 0.1691], ["O", 0.4499, 0.2572, 0.8786], ["Ga", 0.9292, 0.2882, 0.5777], ["Ga", 0.433, 0.6022, 0.1308], ["Si", 0.3386, 0.7859, 0.3251], ["O", 0.5864, 0.0469, 0.4577], ["Ga", 0.9959, 0.1751, 0.3578], ["O", 0.4561, 0.5393, 0.5295], ["O", 0.5667, 0.9235, 0.6766], ["Ga", 0.176, 0.5236, 0.1921], ["O", 0.8239, 0.6066, 0.7604], ["O", 0.921, 0.5273, 0.3462], ["O", 0.9498, 0.0959, 0.2366], ["O", 0.9672, 0.3274, 0.2937], ["O", 0.5902, 0.4779, 0.7365], ["O", 0.0661, 0.6475, 0.181], ["O", 0.6973, 0.5987, 0.9533], ["Si", 0.6749, 0.5164, 0.0662], ["O", 0.204, 0.8259, 0.9251], ["Ga", 0.6917, 0.983, 0.3608], ["Ga", 0.7177, 0.7554, 0.9954], ["Ga", 0.5649, 0.1616, 0.8271], ["Ga", 0.9254, 0.5088, 0.8464], ["O", 0.4049, 0.4478, 0.046], ["O", 0.5862, 0.5837, 0.1407], ["O", 0.2971, 0.4575, 0.8178], ["Ga", 0.9598, 0.6971, 0.0787], ["Ga", 0.2814, 0.5163, 0.9651], ["O", 0.1527, 0.0055, 0.7737], ["Ga", 0.5915, 0.6104, 0.4627], ["O", 0.813, 0.8796, 0.6781], ["O", 0.8152, 0.2501, 0.1236], ["Ga", 0.8767, 0.7394, 0.6941], ["O", 0.3487, 0.356, 0.4184], ["O", 0.1637, 0.4723, 0.0513], ["O", 0.3191, 0.6781, 0.4144], ["Ga", 0.6924, 0.9, 0.7757], ["Ga", 0.8326, 0.383, 0.2328], ["O", 0.87, 0.3736, 0.8927], ["Ga", 0.67, 0.5967, 0.7926], ["O", 0.9684, 0.1948, 0.698], ["O", 0.5835, 0.3308, 0.5046], ["Ga", 0.8653, 0.0215, 0.5736], ["O", 0.6017, 0.0148, 0.8755], ["O", 0.0246, 0.4715, 0.7379], ["Si", 0.6009, 0.3727, 0.3688], ["O", 0.3774, 0.8931, 0.3993], ["Ga", 0.4301, 0.0349, 0.3857], ["O", 0.7944, 0.3194, 0.6573], ["O", 0.7087, 0.2154, 0.8718], ["O", 0.39, 0.8866, 0.848], ["Ga", 0.1627, 0.5242, 0.7414], ["O", 0.5687, 0.7473, 0.5236], ["O", 0.1401, 0.4692, 0.3332], ["Ga", 0.253, 0.9683, 0.8942], ["Ga", 0.0888, 0.7518, 0.2946], ["O", 0.4281, 0.9492, 0.0833], ["O", 0.2377, 0.5619, 0.6106], ["O", 0.8146, 0.9396, 0.4474], ["Ga", 0.4834, 0.3239, 0.018], ["O", 0.0058, 0.9423, 0.562], ["O", 0.7969, 0.4822, 0.1202], ["O", 0.8153, 0.0248, 0.0719], ["O", 0.2238, 0.8114, 0.2547], ["O", 0.7256, 0.1104, 0.2592], ["Ga", 0.3564, 0.0858, 0.1108]]}, "structure_after_r2scan": {"lattice_angstrom": [[11.821, -0.074, -0.24], [-0.074, 11.513, 0.152], [-0.24, 0.152, 11.94]], "sites_fractional": [["O", 0.3282, 0.5441, 0.2344], ["O", 0.8967, 0.705, 0.5452], ["O", 0.3696, 0.6479, 0.9912], ["O", 0.5806, 0.8149, 0.0375], ["Ga", 0.438, 0.2763, 0.5435], ["O", 0.0213, 0.7831, 0.7512], ["Ga", 0.0729, 0.1401, 0.8083], ["O", 0.6265, 0.7445, 0.7788], ["Ga", 0.0779, 0.7435, 0.8934], ["O", 0.4399, 0.7485, 0.2368], ["O", 0.5336, 0.1824, 0.6686], ["O", 0.258, 0.0894, 0.9921], ["Ga", 0.671, 0.4038, 0.6236], ["O", 0.3329, 0.1232, 0.2594], ["Ga", 0.8292, 0.1983, 0.7702], ["O", 0.3747, 0.3544, 0.6557], ["Ga", 0.7697, 0.3075, 0.981], ["Ga", 0.5763, 0.1575, 0.2192], ["Ga", 0.9496, 0.8334, 0.4618], ["Ga", 0.3739, 0.5122, 0.3899], ["Ga", 0.5006, 0.9241, 0.949], ["Si", 0.02, 0.4368, 0.381], ["Ga", 0.8299, 0.5893, 0.4608], ["Ga", 0.6052, 0.0632, 0.6038], ["O", 0.1373, 0.1875, 0.4063], ["Ga", 0.3195, 0.2984, 0.7895], ["Ga", 0.8992, 0.9599, 0.9659], ["O", 0.9792, 0.6212, 0.9442], ["Ga", 0.5156, 0.773, 0.659], ["O", 0.7835, 0.863, 0.9033], ["O", 0.7119, 0.5345, 0.543], ["Ga", 0.3884, 0.5236, 0.6651], ["O", 0.6339, 0.3855, 0.0152], ["O", 0.9389, 0.0904, 0.8816], ["O", 0.6767, 0.8661, 0.254], ["O", 0.9001, 0.1644, 0.4866], ["Ga", 0.3253, 0.7347, 0.8575], ["Ga", 0.2216, 0.7073, 0.5338], ["O", 0.5258, 0.0117, 0.2634], ["O", 0.1806, 0.2492, 0.8111], ["O", 0.2362, 0.8181, 0.6379], ["O", 0.0945, 0.7513, 0.4463], ["Ga", 0.7869, 0.7569, 0.264], ["Ga", 0.1117, 0.894, 0.6732], ["O", 0.8113, 0.7229, 0.1164], ["O", 0.0203, 0.3938, 0.5099], ["O", 0.7243, 0.6599, 0.3653], ["O", 0.539, 0.5039, 0.3516], ["O", 0.5383, 0.285, 0.2891], ["O", 0.9961, 0.8383, 0.0048], ["O", 0.4117, 0.6734, 0.7342], ["Ga", 0.2767, 0.2193, 0.3691], ["Ga", 0.5307, 0.8681, 0.1807], ["O", 0.7535, 0.088, 0.6679], ["O", 0.3773, 0.1421, 0.4793], ["O", 0.9341, 0.8079, 0.3055], ["O", 0.7339, 0.382, 0.349], ["O", 0.1909, 0.6329, 0.8463], ["O", 0.4962, 0.1789, 0.0857], ["Si", 0.8322, 0.1111, 0.1728], ["O", 0.4506, 0.2523, 0.874], ["Ga", 0.9321, 0.2906, 0.5804], ["Ga", 0.4324, 0.5908, 0.1289], ["Si", 0.3359, 0.7827, 0.32], ["O", 0.5896, 0.047, 0.4552], ["Ga", 0.9936, 0.1748, 0.3652], ["O", 0.4573, 0.5391, 0.5311], ["O", 0.5636, 0.9282, 0.675], ["Ga", 0.174, 0.5238, 0.1896], ["O", 0.8256, 0.6062, 0.7635], ["O", 0.9275, 0.5388, 0.3607], ["O", 0.9467, 0.0937, 0.2451], ["O", 0.9621, 0.3314, 0.3011], ["O", 0.5959, 0.4708, 0.7374], ["O", 0.0592, 0.6437, 0.183], ["O", 0.6946, 0.6003, 0.9531], ["Si", 0.6745, 0.5149, 0.0646], ["O", 0.2085, 0.8205, 0.9337], ["Ga", 0.6899, 0.9784, 0.3624], ["Ga", 0.7132, 0.7592, 0.9958], ["Ga", 0.5658, 0.1634, 0.8203], ["Ga", 0.9305, 0.5059, 0.8456], ["O", 0.3991, 0.4362, 0.0483], ["O", 0.5859, 0.5762, 0.1382], ["O", 0.2997, 0.4571, 0.816], ["Ga", 0.9567, 0.695, 0.0752], ["Ga", 0.2783, 0.5124, 0.962], ["O", 0.1505, 0.0047, 0.7795], ["Ga", 0.5913, 0.6165, 0.4629], ["O", 0.8121, 0.8817, 0.6803], ["O", 0.8132, 0.2492, 0.1245], ["Ga", 0.8794, 0.7404, 0.6933], ["O", 0.3488, 0.3548, 0.418], ["O", 0.1628, 0.474, 0.0501], ["O", 0.3135, 0.6732, 0.4118], ["Ga", 0.6922, 0.902, 0.7735], ["Ga", 0.8266, 0.3771, 0.2337], ["O", 0.8755, 0.368, 0.8955], ["Ga", 0.6732, 0.5941, 0.7931], ["O", 0.9684, 0.1896, 0.6984], ["O", 0.5852, 0.3316, 0.5031], ["Ga", 0.8638, 0.0206, 0.578], ["O", 0.6005, 0.0149, 0.8732], ["O", 0.023, 0.4703, 0.7367], ["Si", 0.6005, 0.3771, 0.3694], ["O", 0.3698, 0.8902, 0.3976], ["Ga", 0.4309, 0.0325, 0.3847], ["O", 0.8012, 0.325, 0.6574], ["O", 0.71, 0.2166, 0.8667], ["O", 0.386, 0.8915, 0.8474], ["Ga", 0.1625, 0.5233, 0.7372], ["O", 0.5643, 0.7546, 0.5205], ["O", 0.1404, 0.4699, 0.3309], ["Ga", 0.2528, 0.9677, 0.901], ["Ga", 0.0847, 0.7525, 0.2923], ["O", 0.427, 0.9496, 0.0798], ["O", 0.2347, 0.5623, 0.6085], ["O", 0.8152, 0.9386, 0.4497], ["Ga", 0.4841, 0.3202, 0.0115], ["O", 0.0061, 0.9455, 0.5646], ["O", 0.7972, 0.4834, 0.1219], ["O", 0.8159, 0.0213, 0.0754], ["O", 0.2203, 0.8065, 0.2468], ["O", 0.7245, 0.1081, 0.2583], ["Ga", 0.3546, 0.0862, 0.1126]]}, "run_times": ["r²SCAN and HSE06 on the channel's crystal in our DFT code (4 atoms): 11 s on 16 vCPUs (Intel Xeon).", "melt, quench and vibrations of the glass with PET-MAD, 6 runs (125 atoms): 2,671 to 3,158 s each on 4 vCPUs (AMD EPYC).", "r²SCAN relaxation of the glass in our DFT code, 6 runs (125 atoms): 157 to 601 s each on 16 vCPUs (AMD EPYC, Intel Xeon).", "levels of the glass in our DFT code, once with HSE06 and twice with dielectric-dependent PBE0, 6 runs (125 atoms): 372 to 672 s each on 16 vCPUs (AMD EPYC).", "melt and quench of the insulator on the channel with PET-MAD, 10 runs (307 atoms): 683 to 2,522 s each on 16 vCPUs (AMD EPYC, Intel Xeon).", "r²SCAN relaxation of the stack in our DFT code, 10 runs (397 atoms): 315 to 1,356 s each on 16 vCPUs (AMD EPYC, Intel Xeon)."]}